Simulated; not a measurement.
{"formula": "KNaTaCl6", "space_group": "P-31c", "property": "band gap", "method": {"name": "HSE06, without phonons or spin–orbit coupling", "program": "dft", "known_error": "In our one test on a magnet of a 4d or 5d metal HSE06's gap was about 2 eV wider than the measured one, and in 44 magnetic insulators of 3d metals it missed by 0.7 eV on average."}, "notes": ["The least direct gap is taken within one spin.", "Spin–orbit coupling, which is left out, may change this gap.", "An atomic sphere holds only a third to three quarters of a 4d or 5d ion's spin.", "The remaining notes are on the crystal's structure and ground state.", "The magnetic orders were compared without spin–orbit coupling, which is strong on Ta, and can change which is lowest.", "r²SCAN+rVV10 can choose the wrong magnetic order, or give one to a crystal that really has none."], "caution": "The crystal's structure or ground state is in some doubt; see the notes after the results.", "values": {"band_gap_eV": 1.39, "gap_type": "indirect, but nearly direct", "valence_top_at": "M", "conduction_bottom_at": "Γ", "least_direct_gap_eV": 1.41, "least_direct_gap_at": "M", "band_gap_with_spin_orbit_eV": null, "sizes_of_the_largest_moments_within_atomic_spheres_μB": {"Ta": 0.56}}, "structure": {"cell": {"a": 6.822, "c": 12.682}, "sites": [["K", "2b", 0, 0, 0], ["Na", "2c", "1/3", "2/3", 0.25], ["Ta", "2d", "2/3", "1/3", 0.25], ["Cl", "12i", 0.0383, 0.3869, 0.6388]], "relaxed_in": "r²SCAN+rVV10", "starting_structure": "a calculated one from the Alexandria database"}, "ground_state": {"method": "r²SCAN+rVV10", "program": "dft", "energy_above_hull_meV_per_atom": 68, "band_gap_eV": 0.38, "band_gap_with_spin_orbit_eV": 0.37, "magnetic_order": "ferromagnetic", "kind_of_order_is_decided_in_this_method": false}, "notes_on_the_results": {"notes": ["Both edges belong to the majority spin.", "HSE06 with spin–orbit coupling isn't set up here for magnets. The change that the coupling makes in r²SCAN+rVV10 would leave a gap of 1.38 eV, but what it does to this partly filled shell there needn't hold in HSE06.", "The remaining notes are on the crystal's structure and ground state.", "The magnetic order is undecided, since the lowest states are too close to rank with confidence.", "A distortion to a lower symmetry strains the crystal by up to 0.5% and shifts atoms by up to 0.03 Å, which is averaged out in the structure that is given."]}, "run_times": {"this_property": ["HSE06 single point with band energies (18 atoms, 18 k-points, bands at 4 k-points, spin-polarised): 54 s on 16 vCPUs (Intel Xeon)."]}}